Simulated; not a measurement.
{"step": "AlH(N(CH3)3)* → AlH* + N(CH3)3*", "face": "θ-CuAl₂(001)", "about": "Part of a network of reactions for the thermal atomic layer deposition of CuAl2 on itself. The slab was cut from the crystal at rev-vdW-DF2's lattice (a = 6.044, c = 4.870 Å), and is 7.1 Å thick, with its lowest 55% of atoms held and Al outermost. In rev-vdW-DF2 it had the lowest surface energy of 29 endings of 9 low-index faces that aren't polar, each in its smallest cell, at chemical potentials midway between those of the film's equilibria with its two neighbouring solids. In rev-vdW-DF2's tests of this slab with Cl, CO and an adatom, a finer k-mesh than the energies' moved an energy of adsorption by up to 0.07 eV (5.8%), a wider cell (where the site was the same) by 0.02 eV (1.8%), and more held layers by 0.10 eV (8.0%), where the percentages are of those energies' mean size. The film is taken to be this form of the crystal, though it may grow in another, or be amorphous.", "method": "Plane-wave PAW DFT in our DFT code. rev-vdW-DF2 made the structures and vibrations, from starts that learned potentials proposed, and r²SCAN+rVV10, optB88-vdW and RPBE are single points on those structures. optB88-vdW is close kin to rev-vdW-DF2, so their agreement shows little, and RPBE has no dispersion, so it binds large fragments too weakly. A star marks what is adsorbed. Each fragment is alone in its cell on a clean face, where a film that grows is crowded and rough. Energies are electronic, with no zero-point energy unless they say so. The slab is Al64Cu24, with its lowest 48 atoms held, in a cell of 1.46 nm² by 25 Å, with a dipole correction. Its k-mesh is 3×3 for structures and 3×3 for energies, which are extrapolated from a Gaussian smearing of 0.2 eV. Each energy had a search for lower electronic states. rev-vdW-DF2's also tested for a magnet, and the other methods have spin only where it found one. Wavenumbers are with the slab held still, so by the reduced mass the stretch of a bond to one of its atoms is too low, by up to about half where that atom is much the lighter. Reactants and products are each at their lowest found, and apart, from runs that aren't among those timed here. Atoms count as bonded within 1.22 times the sum of their covalent radii plus 0.1 Å, and hollows of different stacking aren't told apart.", "search": "The learned potential PET-MAD began 18 scans and 40 guesses with the bonds half made, and refined the lowest, which it also tried at 24 other places. Another learned potential climbed from 32 copies of the lowest tops. DFT tried 3 of the lowest paths, and a lower one may exist. Moves between sites and conformers are taken to be faster than the step. One calculator jumped between all these structures, which is the likely cause of any warning on its trajectory's energy.", "known_errors": ["Against 15 barriers of small molecules on Ru, Rh, Ir and NiAl, derived from measurements (three are those of functionals that match molecular beams, one of them RPBE), the mean absolute error was 0.41 eV (46% of the mean size) in rev-vdW-DF2, 0.50 (55%) in r²SCAN+rVV10, 0.35 (39%) in optB88-vdW and 0.16 (18%) in RPBE. On average rev-vdW-DF2 put the 7 from the gas 0.56 eV (77%) too low, the 5 splittings on the surface 0.29 eV (31%) too low and the 3 recombinations 0.28 eV (22%) too high. In rev-vdW-DF2, 29 differences between them of over 0.2 eV (0.87 on average) were 58% off, and 86% had the right sign. So rev-vdW-DF2 missed our pass mark (0.2 eV and 25%, with differences under 50% off and 85% right in sign). RPBE met it. Trends between faces are barely tested. No measured case had a halogen, a precursor or a large ligand, or was on Mo or a silicide.", "In all 26 whole reactions that were checked against tabulated enthalpies (of metal halides, carbonyls and RuO₄), all four methods put the way from the gaseous precursor to the film too far uphill, by a mean 1.6 to 1.9 eV a molecule (47% to 57% of the mean size). Their spread doesn't show this error, and how it's shared among the steps is unknown.", "A random 162 steps were searched again on PET-MAD alone, about three times as hard and from another seed. In rev-vdW-DF2 its top was over 0.1 eV lower (about 14% of a typical barrier) in 24, and that much higher in 11. Only 10 of the lower ones were converged saddles that lead to the products, and those were at most 0.5 eV lower.", "As a test of the program alone, VASP made r²SCAN+rVV10 single points on the same structures for 1099 steps of smaller fragments without spin. Its barriers differed from our DFT code's by a mean 0.004 eV (0.6% of their mean size), and by at most 0.03."], "outcome": "The top is a saddle that was converged on DFT's forces, with a negative curvature along its mode. DFT relaxations from its two sides gave the structures before and after it. Those could stop at 0.05 eV/Å, so either may be a shelf and no true minimum.", "top_above_the_reactants_eV": {"rev-vdW-DF2": 0.54, "r²SCAN+rVV10": 0.67, "optB88-vdW": 0.52, "RPBE": 0.54, "range": "0.15 eV, 26% of their mean size (0.15 eV without RPBE)"}, "reaction_energy_eV": {"rev-vdW-DF2": -0.05, "r²SCAN+rVV10": 0.01, "optB88-vdW": -0.06, "RPBE": 0.17, "range": "0.23 eV, of values near zero (0.07 eV without RPBE)", "signs": "differ, but only by RPBE's"}, "rates": {"about": "By transition-state theory, at kT/h over the highest in free energy of the top and the two sides, with no tunnelling, diffusion or count of equivalent paths. Where two fragments meet, a constant is per site, and is to be multiplied by both coverages. The adsorbate's atoms vibrate harmonically on a rigid slab, with imaginary modes and those under 50 cm⁻¹ raised to that, which understates the entropy of what is loosely bound.", "°C": [200, 300, 400], "forward": {"rev-vdW-DF2_zero_point_change_to_the_top_eV": -0.07, "rev-vdW-DF2_prefactor_over_the_top_at_300_°C_per_s": "1.3e+13", "log10_rate_constant_per_s": {"rev-vdW-DF2": [8.1, 9.0, 9.7], "r²SCAN+rVV10": [6.7, 7.8, 8.7], "optB88-vdW": [8.3, 9.2, 9.8], "RPBE": [8.0, 9.0, 9.6], "range": [1.6, 1.4, 1.1], "range_without_RPBE": [1.6, 1.4, 1.1]}}, "backward": {"rev-vdW-DF2_zero_point_change_to_the_top_eV": -0.05, "rev-vdW-DF2_prefactor_over_the_top_at_300_°C_per_s": "2.7e+13", "log10_rate_constant_per_s": {"rev-vdW-DF2": [7.7, 8.7, 9.5], "r²SCAN+rVV10": [6.9, 8.1, 8.9], "optB88-vdW": [7.7, 8.8, 9.5], "RPBE": [10.0, 10.6, 11.1], "range": [3.1, 2.5, 2.2], "range_without_RPBE": [0.8, 0.7, 0.6]}}}, "in_rev-vdW-DF2": {"apart": {"AlH(N(CH3)3)*": "Al to 4 Al and 1 Cu; H to 1 Al", "AlH*": "Al to 4 Al and 1 Cu; H to 1 Al", "N(CH3)3*": "N to 1 Al"}, "along_the_path": {"before": {"eV_against_the_top_on_the_structures_mesh": -0.54, "parting_Al1–N6_Å": 2.12, "bonded": "Al to 4 Al and 1 Cu; H to 1 Al"}, "top": {"eV_against_the_top_on_the_structures_mesh": 0.0, "parting_Al1–N6_Å": 3.3, "bonded": "Al to 4 Al and 1 Cu; H to 1 Al"}, "after": {"eV_against_the_top_on_the_structures_mesh": -0.29, "parting_Al1–N6_Å": 3.74, "bonded": "Al to 4 Al and 1 Cu; N to 1 Al; H to 1 Al"}}, "at_the_top": {"bonds_to_the_slab_Å": {"Al1–Cu(s)": [2.6], "Al1–Al(s)": [2.69, 2.71, 2.76, 2.77], "H15–Al(s)": [1.77]}, "own_bonds_Å": {"C2–N6": 1.46, "N6–C7": 1.46, "N6–C11": 1.46, "Al1–H15": 1.77}, "bader_charge_e": -0.25, "bader_charges_e": {"Al1": 0.61, "C2": 0.33, "N6": -0.97, "C7": 0.33, "C11": 0.33}, "work_function_eV": {"clean": 4.06, "with_it": 3.78}, "d_band_centre_of_the_bonded_atoms_when_clean_eV": -3.8, "largest_move_of_a_slab_atom_Å": 0.2, "wavenumbers_cm-1": "27i 43 53 61 88 102 153 200 206 256 271 282 371 415 418 504 815 1025 1025 1034 1065 1076 1078 1152 1163 1254 1259 1384 1388 1420 1423 1423 1427 1442 1449 1454 2822 2829 2838 2950 2954 2963 2995 3001 3009", "structure_Å": "Al1 0.00 0.00 1.58; C2 3.17 -1.15 3.77; H3 3.63 -1.43 4.74; H4 3.90 -1.38 2.97; H5 2.99 -0.06 3.77; N6 1.93 -1.86 3.52; C7 2.14 -3.29 3.40; H8 2.55 -3.74 4.34; H9 1.19 -3.80 3.16; H10 2.86 -3.50 2.59; C11 0.94 -1.57 4.56; H12 0.76 -0.48 4.61; H13 1.29 -1.91 5.56; H14 -0.01 -2.07 4.33; H15 -0.92 -1.50 1.80; Cu(s) 0.02 -0.12 -1.01; Al(s) 1.05 2.02 0.11; Al(s) 2.09 -1.09 0.15; Al(s) -2.06 0.97 0.15; Al(s) -0.95 -2.18 0.16"}}, "run_times": ["a search for a fragment's poses with the learned potential PET-MAD (103 atoms): 548 s on 16 vCPUs (AMD EPYC).", "a search for a step's saddles with the learned potential PET-MAD (103 atoms): 908 s on 16 vCPUs (AMD EPYC).", "rev-vdW-DF2 search for a saddle and its ends in our DFT code, with the learned potential PET-MAD choosing the steps, 2 runs (103 atoms): 785 to 1,601 s each on 16 vCPUs (AMD EPYC).", "rev-vdW-DF2 relaxation of a slab in our DFT code (88 atoms): 45 s on 16 vCPUs (AMD EPYC).", "rev-vdW-DF2 single point on a slab in our DFT code, with a search for lower electronic states, 3 runs (88 to 103 atoms): 29 to 377 s each on 16 vCPUs (AMD EPYC).", "r²SCAN+rVV10 single point on a slab in our DFT code, with a search for lower electronic states, 2 runs (88 to 103 atoms): 112 to 185 s each on 16 vCPUs (AMD EPYC).", "optB88-vdW single point on a slab in our DFT code, with a search for lower electronic states, 2 runs (88 to 103 atoms): 32 to 80 s each on 16 vCPUs (AMD EPYC).", "RPBE single point on a slab in our DFT code, with a search for lower electronic states, 2 runs (88 to 103 atoms): 34 to 49 s each on 16 vCPUs (AMD EPYC).", "searches for saddles and their ends with a learned potential, and not DFT (103 atoms): 27 s on one shared H100.", "rev-vdW-DF2 force constants of an adsorbate by finite differences in our DFT code, 3 runs (103 atoms): 851 to 1,263 s each on 16 vCPUs (AMD EPYC)."]}